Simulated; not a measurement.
{"formula": "BaSr3Mg2", "space_group": "P4/mmm", "property": "relaxed structure and formation energy", "method": {"name": "r²SCAN", "program": "dft", "known_error": "On alloys and other crystals with few anions or none in our tests, it missed measured formation enthalpies by 0.05 eV per atom and volumes by 1.5% on average. Its competing phases and elements may have used any of our builds. Put on one zero, their energies agreed within 0.13 meV per atom in nine of ten, but about one magnetic run in fifty ended in another state."}, "notes": ["A learned potential took the relaxation's first steps, and DFT finished it. No distortion of lower symmetry was looked for, except any that an order of spins or orbitals brings, so the crystal may be unstable against one.", "The states at the Fermi level are averaged over about 0.1 eV.", "A label such as Sr1 counts that element's sites, in the structure's order."], "values": {"formation_energy_eV_per_atom": null, "cohesive_energy_eV_per_atom": 1.84, "band_gap_eV": 0.0, "states_at_fermi_level_per_eV_per_atom": 0.61, "unenhanced_sommerfeld_coefficient_mJ_per_K2_per_mol_of_atoms": 1.43, "density_g_per_cm3": 2.73, "volume_Å3_per_atom": 45.42, "magnetic_order": "antiferromagnetic", "kind_of_order_is_decided_in_this_method": true, "net_moment_μB_per_formula_unit": 0.0, "dimensions_of_bonding": 3, "is_polar": false, "nearest_neighbours_Å": {"Sr–Mg": 3.63, "Ba–Ba": 4.21}, "neighbours": {"Ba": "4 Ba at 4.21 Å and 8 Sr at 4.60 Å [cuboctahedron]", "Sr1": "8 Mg at 3.63 Å and 6 Sr (2 at 4.18 and 4 at 4.21 Å)", "Sr2": "4 Mg at 3.64 Å, 5 Sr (1 at 4.18 and 4 at 4.21 Å) and 4 Ba at 4.60 Å", "Mg": "8 Sr (4 at 3.63 and 4 at 3.64 Å)"}, "energy_above_hull_meV_per_atom": null}, "structure": {"cell": {"a": 4.21, "c": 15.374}, "sites": [["Ba", "1a", 0, 0, 0], ["Sr", "1d", 0.5, 0.5, 0.5], ["Sr", "2h", 0.5, 0.5, 0.2281], ["Mg", "2g", 0, 0, 0.3645]], "relaxed_in": "r²SCAN", "before_relaxation": {"source": "a calculated one from the Alexandria database", "space_group": "P4/mmm", "cell": {"a": 4.233, "c": 14.817}, "sites": [["Ba", "1a", 0, 0, 0], ["Sr", "1d", 0.5, 0.5, 0.5], ["Sr", "2h", 0.5, 0.5, 0.2219], ["Mg", "2g", 0, 0, 0.3607]]}}, "notes_on_the_results": {"notes": ["The energy above the hull has no value, since the competing phases weren't searched for spins that no one atom holds, which could lower them too. Nor were the elements, so the formation energy, which such spins could change by much of its size, has no value either.", "The spin density's absolute value adds up to 1.82 μB per formula unit, and the moments within atomic spheres, without their signs, to 0.21. Before it's relaxed, this state lies 9.8 meV per atom below the one without spin. DFT often gives a metal weak moments that the real one lacks, so this one's may not be real."]}, "run_times": {"relaxation_and_ground_state": ["The learned potential PET-MAD, first guess at the structure, which DFT may not use (6 atoms): 9 s on 4 vCPUs (AMD EPYC).", "r²SCAN single point, 3 runs (6 atoms): from 12 s (144 k-points, light settings) to 23 s (144 k-points, spin-polarised, light settings) on 4 vCPUs, summing to 50 s.", "r²SCAN relaxation (6 atoms, 144 k-points, 6 steps): 25 s on 4 vCPUs (Intel Xeon).", "r²SCAN relaxation (6 atoms, 324 k-points, 4 steps): 6 s on 16 vCPUs (AMD EPYC).", "r²SCAN single point, 21 runs: from 6 s (6 atoms, 128 k-points, light settings) to 86 s (6 atoms, 128 k-points, spin-polarised, light settings) on 4 vCPUs (Intel Xeon), summing to 13 min.", "r²SCAN relaxation, 2 runs (12 atoms, spin-polarised): 71 s (162 k-points, 3 steps) and 1.7 min (98 k-points, 5 steps) on 4 vCPUs (Intel Xeon).", "r²SCAN single point with band energies (12 atoms, 162 k-points, bands at 75 k-points, spin-polarised): 3.0 min on 4 vCPUs (Intel Xeon).", "Together these used 82 vCPU-minutes."]}}